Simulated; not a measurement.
{"formula": "Na3GeTe3", "space_group": "P2_1/c", "property": "effective masses", "method": {"name": "r²SCAN+rVV10 without spin–orbit coupling or phonons, as the bare bands' conductivity masses, averaged over each edge's carriers at 300 K", "program": "The DFT code and BoltzTraP2 26.3.1", "known_error": "In our tests against HSE06 with spin–orbit coupling, r²SCAN's mean masses were 8% off for the electrons of 12 semiconductors and 13% off for the holes of nine, which were mostly too light."}, "notes": ["A carrier's mass is the harmonic mean over directions.", "The distance to the next band is the least at one k-point, among the states within 0.1 eV of the edge.", "Spin–orbit coupling on its heavy atoms can change the masses markedly.", "Coordinates of k are in the reciprocal axes of the conventional cell.", "The remaining notes are on the crystal's structure and ground state.", "The gap in r²SCAN+rVV10 is typically 20 to 30% too narrow, by our tests."], "caution": "The crystal's structure or ground state is in some doubt; see the notes after the results.", "structure": {"cell": {"a": 8.829, "b": 12.828, "c": 8.876, "beta": 119.94}, "sites": [["Na", "4e", 0.0066, 0.1539, 0.0236], ["Na", "4e", 0.232, 0.0606, 0.528], ["Na", "4e", 0.4677, 0.7284, 0.2198], ["Ge", "4e", 0.3471, 0.0096, 0.9647], ["Te", "4e", 0.1586, 0.6244, 0.2282], ["Te", "4e", 0.2501, 0.1987, 0.8641], ["Te", "4e", 0.3413, 0.529, 0.7464]], "relaxed_in": "r²SCAN+rVV10", "starting_structure": "a calculated one from the Materials Project"}, "values": {"electron_mass_mₑ": 0.59, "electron_masses_by_direction_mₑ": {"along b": 0.43, "normal to the bc plane": 0.47, "along c": 1.5}, "electron_density_of_states_mass_mₑ": 0.95, "effective_density_of_conduction_states_at_300_K_per_cm3": 2.3e+19, "conduction_bottom_at": "near k = (0.14, 0, −0.29)", "distance_to_the_next_conduction_band_eV": 0.34, "hole_mass_mₑ": 1.8, "hole_masses_by_direction_mₑ": {"at 3° from the normal to the bc plane": 1.1, "along b": 1.5, "at 3° from c": 7.8}, "hole_density_of_states_mass_mₑ": 3.0, "effective_density_of_valence_states_at_300_K_per_cm3": 1.3e+20, "valence_top_at": "near k = (0.14, 0, −0.29)", "distance_to_the_next_valence_band_eV": 0.0}, "ground_state": {"method": "r²SCAN+rVV10", "program": "dft", "energy_above_hull_meV_per_atom": 11, "magnetic_order": "none"}, "notes_on_the_results": {"notes": ["The remaining notes are on the crystal's structure and ground state.", "Learned potentials relaxed some other structures of this formula and put them higher, and DFT didn't calculate them, so one may still be lower."]}, "run_times": {"this_property": ["r²SCAN+rVV10 single point with band energies, 7 runs (28 atoms, 16 k-points): from 11 s (bands at 2 k-points) to 2.4 min (bands at 320 k-points) on 16 vCPUs (AMD EPYC), summing to 9.6 min.", "BoltzTraP2, band interpolation and Boltzmann transport (28 atoms, 10 bands, 619 irreducible k-points): 12 s on 4 vCPUs (AMD EPYC).", "Together these used 2.6 vCPU-hours."]}}